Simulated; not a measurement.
{"material": "GaN with Zn on 16.7% of the cation sites and Ti on 16.7% of the cation sites, as a (0001) film at +2% biaxial strain", "series": ["GaN with 8 X on cation sites and 8 Ti on cation sites, in a cell of 48 formula units, as a film at +2% strain: the element X changes", "GaN with n Zn on cation sites and n Ti on cation sites, in a cell of 48 formula units, as a film at +2% strain: the number n changes", "GaN with 8 Zn on cation sites and 8 Ti on cation sites, in a cell of 48 formula units, as a film: the strain changes", "GaN with 8 Zn on cation sites and 8 X on cation sites, in a cell of 48 formula units, as a film at +2% strain: the element X changes"], "method": "Plane-wave PAW DFT in our DFT code, with static nuclei, in a neutral periodic cell of 48 formula units, Ga32Zn8Ti8N48. Structures were searched with the learned potential PET-MAD, which also proposed the steps, and relaxed on r²SCAN+rVV10's forces at the k-point (¼, ¼, ¼). Values in r²SCAN, PBEsol and LDA are each relaxed again in that functional, on its own lattice, and HSE06's are single points on the r²SCAN+rVV10 structures. Energies, gaps and charges are taken on four k-points that include Γ, after a search for lower electronic states, which also tries spin in the main method, and in the others if the gap is narrow. A gap is between the last filled and the first empty level there, a defect's included. The smooth cutoff is centred at 570 eV, or 510 eV in HSE06. The film is a bulk cell with no surfaces, whose plane is held at this strain from the same composition's stress-free wurtzite phase (positive is tensile). Its height is free. The cations are in one fixed quasi-random arrangement. Coordinations are Hoppe's effective ones, with their weighted bond lengths. The dopants' and vacancies' sites aren't searched again in the reversed state, so it can differ in energy. Uniform reversal is a climbing elastic band on which the columns of atoms along c are held in step. The atoms are otherwise free. A barrier is its top over the starting state. That top wasn't tested for a second unstable direction, so a lower way may lie beside it. The polarisation is half the charge that a reversal moves along c, by Berry phases. Those phases, and the images' and the reversed state's energies, are at (¼, ¼, ¼). The steepest slope is the field along c at which the band's own path would run downhill throughout. Nothing is relaxed in a field, so it only estimates the intrinsic coercive field. Real films switch by nuclei and moving walls, at lower fields. The free path holds no atoms, and its barrier depends on the cell's size. It was searched with PET-MAD, on which its way between the saddles rests. The other methods have only the saddle that is highest in the main one.", "known_errors": ["The checks against measurements give mean differences, for r²SCAN+rVV10 unless another method is named. Our marks were set beforehand. A value's is in brackets, and changes between compositions or stresses have to be within 50% of their size, with 80% going the right way.", "The polarisation, against the remanent one of AlScN, AlBN, AlYN, AlGdN, GaScN and ZnMgO films: 7% off on 15 values (mark 10%); the changes are 37% off; 6 of 6 go the right way. This met our marks.", "The steepest slope of a uniform reversal's energy against its polarisation, in stress-free cells, against alloy films' coercive fields: 4.0 times as large on 9 values (mark 50%). This missed our marks. In clamped AlScN it's 6 times. Films switch by nuclei and moving walls.", "That slope's relative changes, against those of coercive fields: the changes are 39% off; 12 of 14 go the right way. This met our marks.", "Barriers have no measured values. Other dopants weren't checked, nor the effects of vacancies.", "VASP's r²SCAN+rVV10 differs by 1% on 6 barriers (of 228 meV per formula unit on average).", "In undoped crystals, on 24 barriers (of 409 meV per formula unit on average), the differences from the RPA are 3% for r²SCAN+rVV10, 4% for r²SCAN, 8% for PBEsol, 4% for LDA and 2% for HSE06.", "The free path is searched twice, the second time harder, and the lower sound one is kept. ", "Our DFT code warns that the Berry phases' mesh is coarse, but 2×2×4 k-points changed 7 polarisations by 0.2% at most.", "Another quasi-random arrangement of the dopants changed 12 uniform barriers by 4% on average, and 19 meV per formula unit at most."], "starting_state": {"r²SCAN+rVV10": {"a_A": 3.274, "c_A": 5.107, "c_over_a": 1.56, "mean_u": 0.3851, "least_and_most_buckling_of_a_column_A": [0.51, 0.64], "volume_per_cation_site_A3": 23.7, "by_element": {"Ga": {"coordination": 3.9, "bond_A": 1.961, "bader_charge_e": 1.66}, "Zn": {"coordination": 3.9, "bond_A": 2.044, "bader_charge_e": 1.12}, "Ti": {"coordination": 3.9, "bond_A": 1.938, "bader_charge_e": 2.04}, "N": {"coordination": 3.9, "bond_A": 1.969, "bader_charge_e": -1.63}}, "mean_stress_in_the_plane_GPa": 6.9}, "gap_eV": {"r²SCAN+rVV10": 1.67, "HSE06": 2.58}}, "uniform_reversal": {"by the layered hexagonal structure": {"motion": "Each buckled layer flattens, and buckles the other way.", "barrier_meV_per_formula_unit": {"r²SCAN+rVV10": 311.5, "r²SCAN": 316.4, "PBEsol": 292.7, "LDA": 302.8, "HSE06": 325.5}, "polarisation_uC_per_cm2": {"r²SCAN+rVV10": 122.2, "r²SCAN": 122.0, "PBEsol": 122.1, "LDA": 124.3}, "steepest_slope_as_a_field_there_and_back_MV_per_cm": {"r²SCAN+rVV10": [24.9, 24.7], "r²SCAN": [25.3, 25.0], "PBEsol": [23.5, 23.2], "LDA": [24.6, 24.3]}, "reversed_state's_energy_meV_per_formula_unit": {"r²SCAN+rVV10": -0.4, "r²SCAN": -0.4, "PBEsol": -0.8, "LDA": -0.8}, "r²SCAN+rVV10": {"anions'_mean_travel_against_the_cations_A": 1.175, "effective_charge_of_an_anion_over_that_travel_e": -3.08, "images": {"charge_switched_uC_per_cm2": [0.0, 7.6, 21.5, 42.1, 66.2, 93.0, 121.8, 149.5, 176.7, 201.9, 223.1, 237.0, 244.5], "energy_meV_per_formula_unit": [0.0, 14.5, 57.9, 130.8, 215.3, 284.4, 311.5, 286.7, 218.3, 131.3, 57.4, 14.1, -0.4], "largest_force_left_eV_per_A": 0.08}}, "top": {"r²SCAN+rVV10": {"a_A": 3.274, "c_A": 4.753, "c_over_a": 1.452, "mean_u": 0.5003, "least_and_most_buckling_of_a_column_A": [-0.02, 0.01], "volume_per_cation_site_A3": 22.05, "by_element": {"Ga": {"coordination": 3.3, "bond_A": 1.902, "bader_charge_e": 1.7}, "Zn": {"coordination": 3.3, "bond_A": 1.963, "bader_charge_e": 1.14}, "Ti": {"coordination": 3.8, "bond_A": 1.929, "bader_charge_e": 2.05}, "N": {"coordination": 3.4, "bond_A": 1.916, "bader_charge_e": -1.66}}, "mean_stress_in_the_plane_GPa": -9.3}, "gap_eV": {"r²SCAN+rVV10": 1.2, "HSE06": 2.16}}}}, "lowest_free_path_found": {"search": "PET-MAD relaxed 10 paths, towards 1 reversed state. The one that was kept, by its r²SCAN+rVV10 top, began as the route by the layered hexagonal structure, taken as a moving front. It has 14 high summits in PET-MAD, of which r²SCAN+rVV10 refined 1.", "barrier_meV_per_formula_unit": {"r²SCAN+rVV10": 88.9, "r²SCAN": 84.5, "PBEsol": 82.4, "LDA": 87.6, "HSE06": 82.6}, "r²SCAN+rVV10": {"barrier_eV_per_cell": 4.27, "barrier_over_the_lowest_uniform_one": 0.29, "columns_at_the_top": {"under a fifth of the way": 9, "on their way": 2, "over four fifths of the way": 13}}, "top": {"r²SCAN+rVV10": {"a_A": 3.274, "c_A": 5.163, "c_over_a": 1.577, "mean_u": 0.523, "least_and_most_buckling_of_a_column_A": [-0.67, 0.68], "volume_per_cation_site_A3": 23.96, "by_element": {"Ga": {"coordination": 3.9, "bond_A": 1.955, "bader_charge_e": 1.66}, "Zn": {"coordination": 3.8, "bond_A": 2.029, "bader_charge_e": 1.12}, "Ti": {"coordination": 4.0, "bond_A": 1.941, "bader_charge_e": 2.04}, "N": {"coordination": 3.9, "bond_A": 1.963, "bader_charge_e": -1.64}}, "mean_stress_in_the_plane_GPa": 5.1}, "gap_eV": {"r²SCAN+rVV10": 1.27, "HSE06": 2.2}}}, "changes": {"from": "GaN with Zn on 16.7% of the cation sites and Ti on 16.7% of the cation sites, as a (0001) film at 0% biaxial strain", "the barrier to uniform reversal by the layered hexagonal structure, in meV per formula unit": {"r²SCAN+rVV10": -97.7, "r²SCAN": -91.5, "PBEsol": -92.6, "LDA": -99.7, "HSE06": -93.1, "methods_agree_on_the_sign": "yes"}, "the barrier on the lowest free path found, in meV per formula unit": {"r²SCAN+rVV10": -10.2, "r²SCAN": -9.1, "PBEsol": -9.6, "LDA": -10.7, "HSE06": -8.2, "methods_agree_on_the_sign": "yes"}, "the polarisation that reverses by the layered hexagonal structure, in μC/cm²": {"r²SCAN+rVV10": -7.9, "r²SCAN": -7.6, "PBEsol": -7.9, "LDA": -8.3, "methods_agree_on_the_sign": "yes"}}, "r²SCAN+rVV10_structure_at_the_top_by_the_layered_hexagonal_structure": {"cell_A": [[9.821, 0.0, 0.0], [0.0, 11.34, 0.0], [0.0, 0.0, 9.506]], "fractional_positions": {"Ga": "0.0002 0.0036 0.9717; 0.1697 0.2495 0.9746; 0.0021 0.1649 0.2204; 0.9938 0.0001 0.4698; 0.1666 0.2489 0.4668; 0.0024 0.1677 0.7211; 0.1635 0.4150 0.7187; 0.9970 0.6727 0.2188; 0.1686 0.9200 0.2207; 0.9987 0.4999 0.4621; 0.9951 0.6657 0.7226; 0.1663 0.9212 0.7220; 0.3340 0.1643 0.2294; 0.4973 0.4117 0.2216; 0.4995 0.2481 0.4853; 0.3347 0.5028 0.9571; 0.5041 0.7489 0.9571; 0.4987 0.9199 0.2116; 0.5073 0.7535 0.4877; 0.5017 0.9200 0.7316; 0.8334 0.2468 0.9658; 0.6626 0.1646 0.2186; 0.6662 0.9979 0.4688; 0.8317 0.2472 0.4763; 0.6666 0.1634 0.7249; 0.8362 0.4152 0.7206; 0.6634 0.4973 0.9576; 0.8311 0.9205 0.2021; 0.6673 0.4991 0.4860; 0.8292 0.7546 0.4720; 0.6736 0.6680 0.7273; 0.8322 0.9194 0.7393", "Zn": "0.1697 0.4157 0.2218; 0.3342 0.0006 0.9653; 0.3365 0.9999 0.4776; 0.3303 0.1625 0.7100; 0.4996 0.4153 0.7228; 0.3370 0.6694 0.7211; 0.6644 0.9998 0.9732; 0.8303 0.7514 0.9673", "Ti": "0.0029 0.4996 0.9813; 0.1685 0.7521 0.9579; 0.1648 0.7523 0.4845; 0.4960 0.2485 0.9563; 0.3361 0.6666 0.2257; 0.3344 0.4996 0.4851; 0.8304 0.4127 0.2206; 0.6675 0.6654 0.2165", "N": "0.0007 0.9989 0.2198; 0.1656 0.2477 0.2190; 0.9985 0.1670 0.4691; 0.1632 0.4190 0.4764; 0.9998 0.0019 0.7219; 0.1628 0.2526 0.7224; 0.0009 0.1697 0.9726; 0.1696 0.4197 0.9638; 0.9954 0.5050 0.2058; 0.1652 0.7508 0.2218; 0.9978 0.6654 0.4688; 0.1575 0.9112 0.4723; 0.9973 0.5008 0.7369; 0.1616 0.7503 0.7209; 0.0047 0.6655 0.9723; 0.1598 0.9114 0.9702; 0.3315 0.9984 0.2215; 0.5002 0.2488 0.2088; 0.3340 0.1731 0.4588; 0.5016 0.4161 0.4633; 0.3332 0.9930 0.7213; 0.5033 0.2471 0.7359; 0.3343 0.1707 0.9824; 0.4961 0.4200 0.9809; 0.3376 0.5040 0.2380; 0.5035 0.7487 0.2224; 0.3370 0.6702 0.4553; 0.5039 0.9125 0.4646; 0.3284 0.5006 0.7031; 0.5094 0.7497 0.7238; 0.3362 0.6666 0.9900; 0.5007 0.9093 0.9785; 0.6668 0.0007 0.2343; 0.8325 0.2478 0.2204; 0.6656 0.1686 0.4716; 0.8343 0.4160 0.4566; 0.6681 0.9997 0.7076; 0.8335 0.2512 0.7222; 0.6670 0.1706 0.9722; 0.8320 0.4156 0.9861; 0.6661 0.4950 0.2225; 0.8315 0.7530 0.2302; 0.6669 0.6625 0.4558; 0.8334 0.9171 0.4702; 0.6742 0.5023 0.7217; 0.8348 0.7519 0.7106; 0.6645 0.6599 0.9890; 0.8381 0.9194 0.9709"}}, "run_times": ["one route's r²SCAN+rVV10 relaxations and elastic bands in our DFT code, with starts and steps from PET-MAD (96 atoms): 864 s on 8 vCPUs (AMD EPYC 9755).", "a search for paths with PET-MAD, and its r²SCAN+rVV10 saddles in our DFT code, 2 runs (96 atoms): 2,797 to 7,362 s each on 16 vCPUs (AMD EPYC 9755).", "r²SCAN+rVV10 single points in our DFT code, with a search for lower electronic states and Bader charges (96 atoms): 604 s on 8 vCPUs (AMD EPYC 9755).", "the phases, bands and saddle relaxed again in r²SCAN, in our DFT code, with steps from PET-MAD (96 atoms): 615 s on 8 vCPUs (AMD EPYC 9755).", "r²SCAN single points in our DFT code, with a search for lower electronic states (96 atoms): 394 s on 8 vCPUs (AMD EPYC 9755).", "the phases, bands and saddle relaxed again in PBEsol, in our DFT code, with steps from PET-MAD (96 atoms): 449 s on 8 vCPUs (AMD EPYC 9755).", "PBEsol single points in our DFT code, with a search for lower electronic states (96 atoms): 72 s on 8 vCPUs (AMD EPYC 9755).", "the phases, bands and saddle relaxed again in LDA, in our DFT code, with steps from PET-MAD (96 atoms): 391 s on 8 vCPUs (AMD EPYC 9755).", "LDA single points in our DFT code, with a search for lower electronic states (96 atoms): 69 s on 8 vCPUs (AMD EPYC 9755).", "HSE06 single points in our DFT code, with a search for lower electronic states (96 atoms): 74 s on one H100.", "r²SCAN+rVV10 single points in our DFT code, with a search for lower electronic states and Berry phases (96 atoms): 573 s on 8 vCPUs (AMD EPYC 9755).", "r²SCAN single points in our DFT code, with a search for lower electronic states and Berry phases (96 atoms): 746 s on 8 vCPUs (AMD EPYC 9755).", "PBEsol single points in our DFT code, with a search for lower electronic states and Berry phases (96 atoms): 170 s on 8 vCPUs (AMD EPYC 9755).", "LDA single points in our DFT code, with a search for lower electronic states and Berry phases (96 atoms): 149 s on 8 vCPUs (AMD EPYC 9755)."]}